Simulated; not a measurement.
{"formula": "Ca4Te2SeS", "space_group": "P2/m", "property": "orbital make-up of the electronic states", "method": {"name": "r²SCAN+rVV10, with Löwdin's projections of the states", "program": "our DFT code", "known_error": "In our tests on 61 crystals, our DFT code and VASP agreed within 0.05 eV on a centre and 1 point on a share nine times in ten, but another choice of orbitals often changes a share by 10 to 60% of itself, and typically moves a centre by 0.1 eV, or by 0.3 for an early metal's d and 0.7 for a metal's p."}, "notes": ["Our DFT code projects the states on free atoms' orbitals, made orthogonal by Löwdin's method, and our own script averages over energy, so counts and shares are approximate.", "A shell's centre is the mean energy of the middle 80% of its filled states, over all its element's atoms, and its marks are the means around their 10% and 90% points. Its count includes its share of the bonds, so a formally empty shell has one too.", "Energies are from the valence-band top, and states are counted down to −17 eV. A shell may have gaps between its marks, so its centre is a mean and needn't be a level. Weight in a distant band can pull a mark far out, and the centre too.", "The shares of the highest filled and the lowest empty state are means over any states that are degenerate with them. Those within 0.3 eV can differ, since a flatter band nearby can outweigh that state.", "The rest of the states lies in shells that aren't named, such as most elements' outer s, or in no orbital, as between the atoms. Most metals' empty p shells aren't projected on, so their neighbours' counts and shares take in part of that weight.", "The empty d shell of Ca is projected on for the shares, and not for the counts.", "The d shell of Ca is wide enough to take in part of the neighbours' states, so its weight in the filled states can be too high.", "These states are calculated without spin–orbit coupling, which would split Se 4p and Te 5p.", "The remaining notes are on the crystal's structure and ground state.", "The gap in r²SCAN+rVV10 is typically 20 to 30% too narrow, by our tests.", "With spin–orbit coupling a gap in r²SCAN+rVV10 is usually too narrow, so it needn't be nearer the real one than the gap without."], "values": {"filled_shells": {"Te 5s": {"electrons_per_atom": 1.8, "centre_eV": -10.12, "lower_mark_eV": -10.4, "upper_mark_eV": -9.8}, "Te 5p": {"electrons_per_atom": 5.4, "centre_eV": -1.65, "lower_mark_eV": -3.0, "upper_mark_eV": -0.7}, "Se 4p": {"electrons_per_atom": 5.4, "centre_eV": -2.35, "lower_mark_eV": -3.3, "upper_mark_eV": -1.4}, "S 3p": {"electrons_per_atom": 5.4, "centre_eV": -2.49, "lower_mark_eV": -3.3, "upper_mark_eV": -1.7}}, "shares_within_0.3_eV_of_the_valence_band_top_percent": {"Te 5p": 79, "Ca 3d": 11, "Se 4p": 5, "S 3p": 4, "the rest": 1}, "shares_within_0.3_eV_of_the_conduction_band_bottom_percent": {"Ca 3d": 90, "Te 5p": 1, "the rest": 8}, "shares_of_the_highest_filled_state_percent": {"Te 5p": 80, "Se 4p": 8, "S 3p": 6, "Ca 3d": 6, "the rest": 1}, "shares_of_the_lowest_empty_state_percent": {"Ca 3d": 93, "the rest": 7}}, "structure": {"cell": {"a": 7.418, "b": 4.283, "c": 7.459, "beta": 109.35}, "sites": [["Ca", "2m", 0.2477, 0, 0.7303], ["Ca", "2n", 0.2614, 0.5, 0.272], ["Te", "1a", 0, 0, 0], ["Te", "1e", 0.5, 0.5, 0], ["Se", "1f", 0, 0.5, 0.5], ["S", "1g", 0.5, 0, 0.5]], "relaxed_in": "r²SCAN+rVV10", "starting_structure": "a calculated one from the Alexandria database"}, "ground_state": {"method": "r²SCAN+rVV10", "program": "our DFT code", "energy_above_hull_meV_per_atom": 40, "magnetic_order": "none"}, "run_times": {"this_property": ["Our DFT code, r²SCAN+rVV10 single point with density of states, 2 runs (8 atoms, 96 k-points, 832-point k-mesh for the density of states): 24 to 27 s each on 16 vCPUs (AMD EPYC).", "Of these, the runs added for the analysis of the shells (methods run: r²SCAN+rVV10) used 7.2 vCPU-minutes.", "Of these, the runs added for the analysis of the band edges (methods run: r²SCAN+rVV10) used 6.4 vCPU-minutes.", "A calculation may also rest on runs that weren't added for it."]}}